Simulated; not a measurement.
{"formula": "Ag2AuGe", "space_group": "C2/c", "property": "plasma frequency and Fermi velocity", "method": {"name": "r²SCAN", "program": "The DFT code and BoltzTraP2 26.3.1", "known_error": "In our tests on 28 metals, its plasma frequencies missed the measured ones by 13% in the median and were mostly too high, most of all in the magnets Fe and FeSn, at 1.7 and 2.6 times the measured."}, "notes": ["BoltzTraP2 interpolated the bands from 1098 irreducible k-points. The sums over the Fermi surface are at 300 K, without spin–orbit coupling. The plasma frequency is Drude's, unscreened. All electrons are taken to have one mean free path λ, which isn't calculated. Correlations that make electrons heavier are left out."], "structure": {"cell": {"a": 9.792, "b": 5.163, "c": 5.904, "beta": 106.26}, "sites": [["Ag", "8f", 0.2318, -0.0024, 0.1127], ["Au", "4e", 0, 0.7588, 0.25], ["Ge", "4e", 0, 0.2603, 0.25]], "relaxed_in": "r²SCAN", "starting_structure": "a calculated one from the Alexandria database"}, "values": {"plasma_frequency_eV": 6.78, "rms_fermi_velocity_1e5_m_per_s": 10.3, "resistivity_times_mean_free_path_1e-16_ohm_m2": 11.8, "lowest_plasma_frequency_eV": 5.6, "highest_plasma_frequency_eV": 8.15, "resistivity_times_mean_free_path_along_best_axis_1e-16_ohm_m2": 8.87, "resistivity_times_mean_free_path_along_worst_axis_1e-16_ohm_m2": 15.8}, "ground_state": {"method": "r²SCAN", "program": "dft", "energy_above_hull_meV_per_atom": 137, "magnetic_order": "none"}, "notes_on_the_results": {"notes": ["The plasma frequency is 8.15 eV along b, 6.34 at 15° from c and 5.60 at 15° from the normal to the bc plane, with a root mean square of 6.78. On their own k-mesh, these sums have 0.30 states per eV and atom at the Fermi level.", "The resistivity times λ is 8.87 × 10⁻¹⁶ Ω m² along b, 12.7 at 9° from c and 15.8 at 9° from the normal to the bc plane, with a harmonic mean of 11.8."]}, "run_times": {"this_property": ["r²SCAN single point with band energies, 5 runs (8 atoms, 300 k-points): from 15 s (bands at 152 k-points) to 48 s (bands at 1,098 k-points) on 16 vCPUs (Intel Xeon), summing to 2.3 min.", "BoltzTraP2, band interpolation and Boltzmann transport, 3 runs (8 atoms, 5 bands): from 14 s (429 irreducible k-points) to 18 s (152 irreducible k-points) on 4 vCPUs (AMD EPYC), summing to 47 s.", "Together these used 40 vCPU-minutes."]}}